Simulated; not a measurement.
{"formula": "LaYGeSe", "space_group": "R3m", "property": "orbital make-up of the electronic states", "method": {"name": "r²SCAN+rVV10, with Löwdin's projections of the states", "program": "our DFT code", "known_error": "In our tests on 61 crystals, our DFT code and VASP agreed within 0.05 eV on a centre and 1 point on a share nine times in ten, but another choice of orbitals often changes a share by 10 to 60% of itself, and typically moves a centre by 0.1 eV, or by 0.3 for an early metal's d and 0.7 for a metal's p."}, "notes": ["Our DFT code projects the states on free atoms' orbitals, made orthogonal by Löwdin's method, and our own script averages over energy, so counts and shares are approximate.", "A shell's centre is the mean energy of the middle 80% of its filled states, over all its element's atoms, and its marks are the means around their 10% and 90% points. Its count includes its share of the bonds, so a formally empty shell has one too.", "Energies are from the Fermi level, and states are counted down to −12 eV, or −17 for La 5d, Y 4d, Ge 4s, Ge 4p and Se 4p. A shell may have gaps between its marks, so its centre is a mean and needn't be a level. Weight in a distant band can pull a mark far out, and the centre too.", "Densities of states are of both spins, and are converged to about 5%, except beside narrow peaks and in dips. Those at the Fermi level are averaged over about 0.1 eV, so beside a steep edge they take in its tail.", "The rest of the states lies in shells that aren't named, such as most elements' outer s, or in no orbital, as between the atoms. Most metals' empty p shells aren't projected on, so their neighbours' counts and shares take in part of that weight.", "The d shells of La and Y are wide enough to take in part of the neighbours' states, so their weight in the filled states and at the Fermi level can be too high.", "The f shell of La is empty in the free atom, so its count is mixed in from other states, and its weight in the filled states and at the Fermi level depends much on the projection.", "These states are calculated without spin–orbit coupling, which would split Se 4p."], "values": {"filled_shells": {"La 5d": {"electrons_per_atom": 2.0, "centre_eV": null, "lower_mark_eV": null, "upper_mark_eV": -0.5}, "La 4f": {"electrons_per_atom": 0.2, "centre_eV": -1.43, "lower_mark_eV": -4.3, "upper_mark_eV": -0.3}, "Y 4d": {"electrons_per_atom": 1.9, "centre_eV": null, "lower_mark_eV": null, "upper_mark_eV": -0.4}, "Ge 4s": {"electrons_per_atom": 1.4, "centre_eV": -7.41, "lower_mark_eV": -7.7, "upper_mark_eV": -6.6}, "Ge 4p": {"electrons_per_atom": 3.2, "centre_eV": -1.04, "lower_mark_eV": -2.4, "upper_mark_eV": -0.4}, "Se 4p": {"electrons_per_atom": 4.6, "centre_eV": -3.72, "lower_mark_eV": -4.4, "upper_mark_eV": -2.8}}, "states_at_the_fermi_level_per_eV_per_atom": 0.14, "mean_states_per_eV_per_atom_in_ranges_from_the_fermi_level": {"−1.5 to 0 eV": 0.83, "−0.3 to 0 eV": 0.26, "0 to 0.3 eV": 0.12, "0 to 1.5 eV": 0.28}, "shares_at_the_fermi_level_percent": {"Ge 4p": 36, "La 5d": 25, "Y 4d": 24, "Se 4p": 7, "La 4f": 6, "the rest": 2}, "states_at_the_fermi_level_per_eV_per_atom_of_its_element": {"La 5d": 0.14, "La 4f": 0.032, "Y 4d": 0.14, "Ge 4s": 0.0, "Ge 4p": 0.21, "Se 4p": 0.042}}, "structure": {"cell": {"a": 4.247, "c": 20.916}, "sites": [["La", "3a", 0, 0, 0], ["Y", "3a", 0, 0, 0.4917], ["Ge", "3a", 0, 0, 0.7496], ["Se", "3a", 0, 0, 0.2404]], "relaxed_in": "r²SCAN+rVV10", "starting_structure": "a calculated one from the Alexandria database"}, "ground_state": {"method": "r²SCAN+rVV10", "program": "our DFT code", "energy_above_hull_meV_per_atom": 39, "magnetic_order": "none"}, "notes_on_the_results": {"notes": ["Part of La 5d lies far down, among the s bands, which pull its lower mark down to −7.8 eV, and can pull its centre too, which comes out at −2.32 eV, so neither is given as a value.", "Part of Y 4d lies far down, among the s bands, which pull its lower mark down to −7.9 eV, and can pull its centre too, which comes out at −2.30 eV, so neither is given as a value.", "Within 1.5 eV of the Fermi level the density of states, per eV and atom and averaged over about 0.1 eV, is highest (1.29) at −0.95 eV. It stays above half of that from −1.28 to −0.33 eV. Within 1.5 eV of the Fermi level it is lowest (0.12) at +0.15 eV."]}, "run_times": {"this_property": ["Our DFT code, r²SCAN+rVV10 single point with density of states (4 atoms, 10×10×10 k-mesh, 18×18×18 k-mesh for the density of states): 29 s on 16 vCPUs (AMD EPYC)."]}}